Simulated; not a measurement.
{"formula": "La2Pd3AlGe4", "space_group": "P-4m2", "property": "orbital make-up of the electronic states", "method": {"name": "r²SCAN, with Löwdin's projections of the states", "program": "our DFT code", "known_error": "In our tests on 61 crystals, our DFT code and VASP agreed within 0.05 eV on a centre and 1 point on a share nine times in ten, but another choice of orbitals often changes a share by 10 to 60% of itself, and typically moves a centre by 0.1 eV, or by 0.3 for an early metal's d and 0.7 for a metal's p."}, "notes": ["Our DFT code projects the states on free atoms' orbitals, made orthogonal by Löwdin's method, and our own script averages over energy, so counts and shares are approximate.", "A shell's centre is the mean energy of the middle 80% of its filled states, over all its element's atoms, and its marks are the means around their 10% and 90% points. Its count includes its share of the bonds, so a formally empty shell has one too.", "Energies are from the Fermi level, and states are counted down to −12 eV, or −17 for La 5d, Al 3p, Ge 4s and Ge 4p. A shell may have gaps between its marks, so its centre is a mean and needn't be a level. Weight in a distant band can pull a mark far out, and the centre too.", "Densities of states are of both spins, and are converged to about 5%, except beside narrow peaks and in dips. Those at the Fermi level are averaged over about 0.1 eV, so beside a steep edge they take in its tail.", "The rest of the states lies in shells that aren't named, such as most elements' outer s, or in no orbital, as between the atoms. Most metals' empty p shells aren't projected on, so their neighbours' counts and shares take in part of that weight.", "The d shell of La is wide enough to take in part of the neighbours' states, so its weight in the filled states and at the Fermi level can be too high.", "The f shell of La is empty in the free atom, so its count is mixed in from other states, and its weight in the filled states and at the Fermi level depends much on the projection."], "values": {"filled_shells": {"La 5d": {"electrons_per_atom": 2.1, "centre_eV": -2.63, "lower_mark_eV": -7.8, "upper_mark_eV": -0.5}, "La 4f": {"electrons_per_atom": 0.2, "centre_eV": -1.85, "lower_mark_eV": -5.2, "upper_mark_eV": -0.2}, "Pd 4d": {"electrons_per_atom": 9.2, "centre_eV": -3.7, "lower_mark_eV": -5.3, "upper_mark_eV": -1.9}, "Al 3p": {"electrons_per_atom": 2.0, "centre_eV": -4.22, "lower_mark_eV": -9.4, "upper_mark_eV": -1.1}, "Ge 4s": {"electrons_per_atom": 1.4, "centre_eV": -8.85, "lower_mark_eV": -10.6, "upper_mark_eV": -2.8}, "Ge 4p": {"electrons_per_atom": 2.8, "centre_eV": -3.23, "lower_mark_eV": -6.1, "upper_mark_eV": -0.7}}, "states_at_the_fermi_level_per_eV_per_atom": 0.36, "mean_states_per_eV_per_atom_in_ranges_from_the_fermi_level": {"−1.5 to 0 eV": 0.49, "−0.3 to 0 eV": 0.37, "0 to 0.3 eV": 0.34, "0 to 1.5 eV": 0.32}, "shares_at_the_fermi_level_percent": {"Ge 4p": 36, "La 5d": 26, "Pd 4d": 18, "Ge 4s": 5, "La 4f": 5, "Al 3p": 3, "the rest": 7}, "states_at_the_fermi_level_per_eV_per_atom_of_its_element": {"La 5d": 0.46, "La 4f": 0.09, "Pd 4d": 0.21, "Al 3p": 0.12, "Ge 4s": 0.047, "Ge 4p": 0.32}}, "structure": {"cell": {"a": 4.287, "c": 10.673}, "sites": [["La", "2g", 0, 0.5, 0.2578], ["Pd", "1a", 0, 0, 0], ["Pd", "2g", 0, 0.5, 0.6261], ["Al", "1b", 0.5, 0.5, 0], ["Ge", "1c", 0.5, 0.5, 0.5], ["Ge", "1d", 0, 0, 0.5], ["Ge", "2g", 0, 0.5, 0.8598]], "relaxed_in": "r²SCAN", "starting_structure": "a calculated one from the Alexandria database"}, "ground_state": {"method": "r²SCAN", "program": "our DFT code", "energy_above_hull_meV_per_atom": 50, "magnetic_order": "none"}, "notes_on_the_results": {"notes": ["Within 1.5 eV of the Fermi level the density of states, per eV and atom and averaged over about 0.1 eV, is highest (0.66) at −1.25 eV. Within 1.5 eV of the Fermi level it is lowest (0.24) at +1.25 eV."]}, "run_times": {"this_property": ["Our DFT code, r²SCAN single point with density of states (10 atoms, 256 k-points, 1,350-point k-mesh for the density of states): 26 s on 16 vCPUs (AMD EPYC)."]}}